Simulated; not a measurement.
{"formula": "CuBe2GaSe4", "space_group": "I-42m", "property": "Raman spectrum", "method": {"name": "harmonic modes at Γ, from force constants, Born charges and Raman tensors by perturbation theory in r²SCAN, with Placzek's formula for a powder's areas at 532 nm and 300 K, off resonance", "program": "The DFT code, with our own scripts for the modes, their symmetries and their areas", "known_error": "In our tests on 40 insulators, half of 110 measured Raman lines were met within 1.4%, and nine in ten within 7%; the line of largest area was the one that is measured strongest in 8 of 10 crystals (whose spectra we took from memory), and no efficiency was set against a measured one."}, "notes": ["Strongest means of largest area. Widths aren't calculated, and a narrow line may stand taller.", "Only a few kinds of bond are examined in naming a mode's motion, so it may also stretch others.", "Copper's filled 3d levels lie too high in r²SCAN, which often makes the gap far too narrow, so the electrons' response may be several times too large.", "Stability away from Γ wasn't calculated.", "The remaining notes are on the crystal's structure and ground state.", "r²SCAN puts Cu's and Ag's filled d levels too high, so such a compound's gap is typically 0.6 to 1.1 eV too narrow, and can close."], "caution": "Some of these results are doubtful; see the notes after them.", "structure": {"cell": {"a": 5.37, "c": 10.769}, "sites": [["Cu", "2a", 0, 0, 0], ["Be", "4d", 0, 0.5, 0.25], ["Ga", "2b", 0, 0, 0.5], ["Se", "8i", 0.248, 0.248, 0.1355]], "relaxed_in": "r²SCAN", "starting_structure": "a calculated one, made by putting other elements into a structure from the Materials Project or the Crystallography Open Database and relaxing it with the learned potential PET-OMat"}, "values": {"lines_allowed_by_symmetry": 14, "strongest_line_cm-1": 213, "strongest_line_percent_of_area": 33, "strongest_line_efficiency_1e-9_per_cm_per_sr": 1500, "total_efficiency_1e-9_per_cm_per_sr": 4600, "lines": [{"frequency_cm-1": 98, "symmetry": "E", "area_percent_of_strongest": 10, "kinetic_energy_and_motion": "Se 54%, Cu 42%"}, {"frequency_cm-1": 104, "symmetry": "B2", "area_percent_of_strongest": "<1", "kinetic_energy_and_motion": "Cu 43%, Se 31%, Ga 25%"}, {"frequency_cm-1": 125, "symmetry": "E", "area_percent_of_strongest": 64, "kinetic_energy_and_motion": "Se 56%, Ga 35%"}, {"frequency_cm-1": 161, "symmetry": "B1", "area_percent_of_strongest": 6, "kinetic_energy_and_motion": "Se 92%"}, {"frequency_cm-1": 196, "symmetry": "A1", "area_percent_of_strongest": 67, "kinetic_energy_and_motion": "Se 100%"}, {"frequency_cm-1": 198, "symmetry": "E", "area_percent_of_strongest": 7, "kinetic_energy_and_motion": "Se 61%, Cu 38%; stretches Cu–Se"}, {"frequency_cm-1": 205, "symmetry": "B2", "area_percent_of_strongest": 26, "kinetic_energy_and_motion": "Se 43%, Cu 42%, Ga 16%; stretches Cu–Se"}, {"frequency_cm-1": 213, "symmetry": "A1", "area_percent_of_strongest": 100, "kinetic_energy_and_motion": "Se 100%"}, {"frequency_cm-1": 249, "symmetry": "E", "area_percent_of_strongest": 8, "kinetic_energy_and_motion": "Se 50%, Ga 49%"}, {"frequency_cm-1": 271, "symmetry": "B2", "area_percent_of_strongest": 13, "kinetic_energy_and_motion": "Se 56%, Ga 43%"}, {"frequency_cm-1": 385, "symmetry": "B1", "area_percent_of_strongest": "<1", "kinetic_energy_and_motion": "Be 92%; stretches Be–Se"}, {"frequency_cm-1": 431, "symmetry": "E", "area_percent_of_strongest": 2, "kinetic_energy_and_motion": "Be 90%; stretches Be–Se"}, {"frequency_cm-1": 468, "symmetry": "E", "area_percent_of_strongest": "<1", "kinetic_energy_and_motion": "Be 98%; stretches Be–Se"}, {"frequency_cm-1": 508, "symmetry": "B2", "area_percent_of_strongest": 1, "kinetic_energy_and_motion": "Be 96%; stretches Be–Se"}], "optical_modes_by_where_symmetry_allows_them": {"Raman": "2A1 + 2B1", "Raman and infrared": "4B2 + 6E", "neither Raman nor infrared": "A2"}, "mean_electronic_permittivity": 6.97}, "ground_state": {"method": "r²SCAN", "program": "dft", "energy_above_hull_meV_per_atom": 26, "magnetic_order": "none"}, "notes_on_the_results": {"notes": ["The line at 196 cm⁻¹ is 67% as strong as the strongest, so the calculation's error could make them change places.", "In the vibration at 213 cm⁻¹, with the largest move of an atom taken as 0.1 Å, the first-order changes of length include +0.05 Å for Be–Se (2.26 Å long), −0.03 Å for Cu–Se (2.38 Å long) and −0.09 Å for Ga–Se (2.41 Å long).", "With a least direct gap of only 2.08 eV in r²SCAN, the Raman strengths are rough, and in our test a gap of 1.2 eV gave ZnO the wrong strongest line. They grow fast as a gap narrows, so any error in the gap shows in them, and a laser of 2.33 eV that is near the real gap, or above it, gives other strengths, by resonance.", "Polar modes are given at their transverse frequencies, with only the Raman area that is scattered within about 15 cm⁻¹ of those. Their longitudinal and oblique waves scatter at other frequencies, up to 537 cm⁻¹, and are left out of the lines, the total and the shares."]}, "run_times": {"this_property": ["r²SCAN DFPT Γ-point phonons, permittivity and Born charges with their ground state (8 atoms, 5×5×5 k-mesh, further k-points of its own for the field's response): 40 s on 16 vCPUs (AMD EPYC).", "r²SCAN DFPT Raman tensors and χ⁽²⁾ with their ground state (8 atoms, 5×5×5 k-mesh, 6×6×6 k-mesh for the density and further k-points of its own for the field's response): 98 s on 16 vCPUs (AMD EPYC).", "Together these used 37 vCPU-minutes."]}}